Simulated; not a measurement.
{"formula": "AlF3", "space_group": "R-3c", "property": "a dopant's or impurity's charge states, levels and formation energy", "of": {"defect": "Cl on F's site"}, "series": ["Guests on F's site in AlF3 (R-3c)", "Cl on F's site in different crystals"], "results": {"r²SCAN": {"method": {"name": "r²SCAN supercell at one k-point, searched from several starting structures in PBEsol, corrected for its size, and set against HSE06's band edges, with the energies of the states that are stable or nearly so from a larger supercell of 152 atoms", "program": "VASP 6.6.1 for the supercells and the alignment of the band edges, and our DFT code for the host's permittivities, gap in HSE06 and competing phases, with our own scripts for the search, the relaxations and the size correction", "known_error": "As it's run here, against 16 measured levels of s and p elements on a site (12 in Si or Ge), this method was 0.09 eV off on average, or 7% of the gap (34% at worst), where guessing mid-gap is 31% off. That passed our mark. It gave no value for 2 more. The tests of the method as it's run here weren't blind: the calculation, and our rules for which values count, were refined after results on those cases had been seen, though nothing was fitted to them. Formation energies were checked only for 8 interstitial 3d metals in Si, and were 0.43 eV (16%) from measured ones on average, and mostly too low.", "formation_energies": "They are VASP's, all lowered by 0.09 eV, which is our DFT code's difference from it on single points at a charge of 0, each with its own elements. That is because VASP's PAW files here are lighter. At a charge of +2 the shifted energy still lies about 0.13 eV above our DFT code's."}, "values": {"host_band_gap_in_HSE06_eV": 10.52, "stable_charges": [2, 1, 0], "transition_levels": [{"charges": "+2/+1", "above_valence_band_eV": 0.84, "below_conduction_band_eV": 9.68}, {"charges": "+1/0", "above_valence_band_eV": 2.44, "below_conduction_band_eV": 8.07}], "formation_energy_with_fermi_level_at_valence_band_top_eV": {"+4": -1.09, "+3": -1.55, "+2": -2.01, "+1": -1.17, "0": 1.27}, "formation_energy_with_fermi_level_in_mid_gap_eV": 1.27, "growth_for_these_energies": {"favours_the_defect": "most", "chemical_potentials_from_elements_at_0_K_eV": {"Cl": -2.37, "F": -5.17}, "in_equilibrium_with": ["solid AlCl₃ from the Materials Project"]}, "unpaired_electrons": {"+2": 0, "+1": 1, "0": 0}, "capture_of_a_carrier": {"charge_before": 1, "captures": "electron", "zero_phonon_line_eV": 8.07, "relaxation_energy_eV": 1.76, "mean_phonon_energy_meV": 62, "huang_rhys_factor": 28.3, "classical_barrier_to_nonradiative_capture_eV": 5.66, "emission_peak_if_radiative_eV": 6.31, "emission_width_at_300_K_eV": 0.85}}, "bader_charges": {"method": "Bader's partition of r²SCAN's density in our DFT code, on VASP's structures and spins, in units of e. They are usually much smaller than formal charges.", "by_the_cell's_charge": {"+2": {"guest": 0.33, "atom_that_it_replaces": -0.89, "nearest_neighbours": [{"element": "F", "count": 2, "mean_charge": -0.62, "in_the_perfect_crystal": -0.89}]}, "+1": {"guest": -0.14, "atom_that_it_replaces": -0.89, "nearest_neighbours": [{"element": "Al", "count": 2, "mean_charge": 2.65, "in_the_perfect_crystal": 2.66}, {"element": "F", "count": 6, "mean_charge": -0.86, "in_the_perfect_crystal": -0.89}]}, "0": {"guest": -0.8, "atom_that_it_replaces": -0.89, "nearest_neighbours": [{"element": "Al", "count": 2, "mean_charge": 2.64, "in_the_perfect_crystal": 2.66}, {"element": "F", "count": 2, "mean_charge": -0.89, "in_the_perfect_crystal": -0.89}]}}}, "second_code": {"method": "Our DFT code repeated the stable states in r²SCAN as single points on VASP's structures and spins, with its own PAW files and its own energies of the elements. It then searched each for a lower electronic state, with the spin free and the atoms held. The structures, the band edges, any change in a larger supercell and any hydrogen-like estimate are taken from the first calculation, so those aren't checked.", "levels_above_valence_band": {"(+2/+1)": {"VASP_eV": 0.84, "dft_eV": 0.97, "difference_as_percent_of_the_gap": 1.2}, "(+1/0)": {"VASP_eV": 2.44, "dft_eV": 2.44, "difference_as_percent_of_the_gap": 0.0}}, "formation_energy_from_the_elements_in_mid_gap": {"VASP_eV": 4.15, "dft_eV": 4.06, "difference_as_percent": -2.2}, "search_by_charge": {"+2": "It found no state more than 0.05 eV lower.", "+1": "It found no state more than 0.05 eV lower.", "0": "It found no state more than 0.05 eV lower."}}, "g0w0": {"method": "Our DFT code ran G₀W₀ from r²SCAN, without spin–orbit coupling, on the host's own cell, with a k-mesh of 3×3×3, and on the defect's closed shells, with the supercell's 64 sites and one k-point. A closed shell's quasiparticle gives the level with the atoms held, and our own code corrects that for the cell's size, taking its charge as a point. VASP's energy of the relaxation that follows is added where an electron leaves, and subtracted where one arrives. A level that takes several electrons at once is the mean of its steps. These levels weren't converged in the cell's size or checked against measurements, and a d or f level can depend strongly on the functional from which G₀W₀ starts.", "host's_gap_eV": 13.68, "levels": {"(+2/+1)": {"r²SCAN's_level_as_percent_of_HSE06's_gap": 8, "G₀W₀'s_level_above_its_valence_band_eV": 2.5, "as_percent_of_its_gap": 18, "steps": [{"from_charge": 2, "to_charge": 1, "G₀W₀'s_level_with_the_atoms_held_eV": 6.55, "r²SCAN's_relaxation_energy_eV": 3.95, "change_in_a_larger_supercell_eV": -0.1}]}, "(+1/0)": {"r²SCAN's_level_as_percent_of_HSE06's_gap": 23, "G₀W₀'s_level_above_its_valence_band_eV": 3.93, "as_percent_of_its_gap": 29, "steps": [{"from_charge": 0, "to_charge": 1, "G₀W₀'s_level_with_the_atoms_held_eV": 2.59, "r²SCAN's_relaxation_energy_eV": 1.4, "change_in_a_larger_supercell_eV": -0.06}]}}}}, "HSE06": {"method": {"name": "HSE06 supercell at one k-point, with the atoms relaxed from where r²SCAN left them after a search in PBEsol, and also from where the other hybrid did, and corrected for its size, with r²SCAN's changes of energy in a larger supercell of 152 atoms", "program": "Our DFT code, after the semilocal runs in VASP 6.6.1, with our own scripts for the search, the relaxations and the size correction", "known_error": "As it's run here, against 18 measured levels of s and p elements on a site (13 in Si or Ge), this method was 0.08 eV off on average, or 9% of the gap (36% at worst), and mostly too high, where guessing mid-gap is 32% off. That passed our mark. The tests of the method as it's run here weren't blind: the calculation, and our rules for which values count, were refined after results on those cases had been seen, though nothing was fitted to them."}, "values": {"host_band_gap_eV": 10.54, "stable_charges": [2, 1, 0], "transition_levels": [{"charges": "+2/+1", "above_valence_band_eV": 1.07, "below_conduction_band_eV": 9.48}, {"charges": "+1/0", "above_valence_band_eV": 2.28, "below_conduction_band_eV": 8.26}], "capture_of_a_carrier": {"charge_before": 1, "captures": "electron", "zero_phonon_line_eV": 8.26, "relaxation_energy_eV": 1.75, "mean_phonon_energy_meV": 62, "huang_rhys_factor": 28.1, "classical_barrier_to_nonradiative_capture_eV": 6.06, "emission_peak_if_radiative_eV": 6.51, "emission_width_at_300_K_eV": 0.85}}}, "DD-RSH-CAM": {"method": {"name": "DD-RSH-CAM supercell at one k-point, with the atoms relaxed from where r²SCAN left them after a search in PBEsol, and also from where the other hybrid did, and corrected for its size, with r²SCAN's changes of energy in a larger supercell of 152 atoms", "program": "Our DFT code, after the semilocal runs in VASP 6.6.1, with our own scripts for the search, the relaxations and the size correction", "known_error": "As it's run here, against 16 measured levels of s and p elements on a site (13 in Si or Ge), this method was 0.10 eV off on average, or 10% of the gap (42% at worst), and mostly too high, where guessing mid-gap is 31% off. That passed our mark. It gave no value for 2 more. The tests of the method as it's run here weren't blind: the calculation, and our rules for which values count, were refined after results on those cases had been seen, though nothing was fitted to them."}, "values": {"host_band_gap_eV": 15.53, "stable_charges": [4, 2, 1, 0], "further_charges_may_be_stable": true, "transition_levels": [{"charges": "+4/+2", "above_valence_band_eV": 2.68, "below_conduction_band_eV": 12.85}, {"charges": "+2/+1", "above_valence_band_eV": 4.01, "below_conduction_band_eV": 11.52}, {"charges": "+1/0", "above_valence_band_eV": 5.32, "below_conduction_band_eV": 10.21}], "capture_of_a_carrier": {"charge_before": 1, "captures": "electron", "zero_phonon_line_eV": 10.21, "relaxation_energy_eV": 1.8, "mean_phonon_energy_meV": 65, "huang_rhys_factor": 27.8, "classical_barrier_to_nonradiative_capture_eV": 9.82, "emission_peak_if_radiative_eV": 8.41, "emission_width_at_300_K_eV": 0.87}}}}, "agreement": "The functionals r²SCAN, HSE06 and DD-RSH-CAM agree that this defect can turn positive (a donor level), but not on its charges: in r²SCAN and HSE06 it is stable at a charge of +2, +1 and 0; in DD-RSH-CAM at +4, +2, +1 and 0. A level counts here however deep it is, and needn't dope the crystal. Further charges may be stable in DD-RSH-CAM. Of the levels that can be compared, (+2/+1) differs most: r²SCAN, HSE06 and DD-RSH-CAM put it 8%, 10% and 26% of the way up their gaps, and differ by 18% of the gap. These results aren't independent: the hybrids start from r²SCAN's structures and spins, or from each other's, and try no other charge, and r²SCAN takes HSE06's band edges.", "formation_energy_from_the_elements_in_mid_gap": {"about": "The guest comes from its element at 0 K, and any atom that it replaces returns to its own, so no compound limits their chemical potentials. The Fermi level is in the middle of HSE06's gap, and each method has its own lowest charge there. The elements have r²SCAN's structures and magnetic orders in each method, but for weak moments and moves worth under 0.05 eV, and any change that r²SCAN found in a larger supercell is added in each. Unless it's noted otherwise, the r²SCAN and rev-vdW-DF2 values are VASP's, shifted by our DFT code's difference from it on single points in r²SCAN. The HSE06 value comes from the same code and supercells as its levels, with no dispersion forces. The rev-vdW-DF2 value comes from single points in VASP on r²SCAN's structures and spins, at each charge within 0.5 eV of the lowest in r²SCAN. HSE06's and rev-vdW-DF2's formation energies haven't been checked against measurements.", "r²SCAN": {"program": "VASP, shifted towards our DFT code", "charge": 0, "energy_eV": 4.06}, "HSE06": {"program": "our DFT code", "charge": 0, "energy_eV": 4.18, "by_charge_with_fermi_level_at_valence_band_top_eV": {"+2": 0.83, "+1": 1.89, "0": 4.18}}, "rev-vdW-DF2": {"program": "VASP, shifted towards our DFT code", "charge": 0, "energy_eV": 3.78}, "agreement": {"on_the_sign": "they agree", "spread_eV": 0.4, "spread_as_percent_of_the_mean_size": 10}}, "explaining_quantities": {"about": "These are for the first supercell, and the charges that came out stable, except those whose energy is only an estimate. Each functional relaxes from the last one's structure, and stops once it's predicted to gain under 8 meV more (16 in r²SCAN, after its first step), so distances may be a few hundredths of an Å off its own minimum, or still the last one's. One k-point can split bonds that should be equal, by as much as 6% for a soft centre in a narrow gap, and so a splitting of that size doesn't show a real distortion. A guest's move off its site may be false too. Orbitals are Kohn–Sham ones at the supercell's one k-point, which misses the band edges, and count from that functional's own valence-band top with no correction for the cell's charge, so they aren't transition levels. The nearest atoms needn't all be bonded.", "host_band_edges_on_r²SCAN's_structure_with_the_mean_potentials_aligned": {"r²SCAN": {"valence_band_top_eV": 0.0, "conduction_band_bottom_eV": 9.08}, "HSE06": {"valence_band_top_eV": -1.18, "conduction_band_bottom_eV": 9.34}}, "host_static_permittivity_in_r²SCAN_principal_values": [4.7, 4.7, 5.0], "r²SCAN": {"moments_and_shares": "within VASP's atomic spheres", "nearest_atoms_of_the_replaced_atom_Å": {"Al": [1.8, 1.8]}, "by_charge": {"+2": {"nearest_atoms_Å": {"F": [1.95, 1.95]}, "guest_off_its_site_Å": 1.21, "largest_move_of_a_host_atom_Å": 0.64, "the_cell's_moment_μB": 0, "highest_filled_orbital": {"eV": 0.15, "percent_on_the_guest": 43}, "lowest_empty_orbital": {"eV": 3.16, "percent_on_the_guest": 58}}, "+1": {"nearest_atoms_Å": {"Al": [2.36, 2.36], "F": [2.51, 2.52, 2.59, 2.6, 2.62, 2.62, 2.91, 2.91]}, "guest_off_its_site_Å": 0.75, "largest_move_of_a_host_atom_Å": 0.28, "the_cell's_moment_μB": 1, "moment_on_the_guest_μB": 0.63, "highest_filled_orbital": {"eV": 0.25, "percent_on_the_guest": 39}, "lowest_empty_orbital": {"eV": 1.97, "percent_on_the_guest": 71}}, "0": {"no_atom_moved_in_this_functional": true, "nearest_atoms_Å": {"Al": [2.18, 2.18], "F": [2.62, 2.62, 2.67, 2.68]}, "guest_off_its_site_Å": 0.6, "largest_move_of_a_host_atom_Å": 0.26, "the_cell's_moment_μB": 0, "highest_filled_orbital": {"eV": 1.93, "percent_on_the_guest": 75}, "lowest_empty_orbital": {"eV": 9.71, "percent_on_the_guest": 2}}}}, "HSE06": {"moments_and_shares": "Hirshfeld's and Voronoi's, in our DFT code", "nearest_atoms_of_the_replaced_atom_Å": {"Al": [1.8, 1.8]}, "by_charge": {"+2": {"nearest_atoms_Å": {"F": [1.66, 2.46]}, "guest_off_its_site_Å": 1.05, "largest_move_of_a_host_atom_Å": 0.84, "the_cell's_moment_μB": 0, "highest_filled_orbital": {"eV": 0.18, "percent_on_the_guest": 45}, "lowest_empty_orbital": {"eV": 5.34, "percent_on_the_guest": 58}}, "+1": {"nearest_atoms_Å": {"Al": [2.36, 2.36], "F": [2.5, 2.51, 2.58, 2.59, 2.6, 2.61, 2.92, 2.92]}, "guest_off_its_site_Å": 0.76, "largest_move_of_a_host_atom_Å": 0.27, "the_cell's_moment_μB": 1, "moment_on_the_guest_μB": 0.75, "highest_filled_orbital": {"eV": 0.54, "percent_on_the_guest": 43}, "lowest_empty_orbital": {"eV": 3.34, "percent_on_the_guest": 73}}, "0": {"nearest_atoms_Å": {"Al": [2.18, 2.18], "F": [2.63, 2.63, 2.67, 2.68]}, "guest_off_its_site_Å": 0.58, "largest_move_of_a_host_atom_Å": 0.27, "the_cell's_moment_μB": 0, "highest_filled_orbital": {"eV": 2.4, "percent_on_the_guest": 76}, "lowest_empty_orbital": {"eV": 11.18, "percent_on_the_guest": 1}}}}, "DD-RSH-CAM": {"moments_and_shares": "Hirshfeld's and Voronoi's, in our DFT code", "nearest_atoms_of_the_replaced_atom_Å": {"Al": [1.77, 1.77]}, "by_charge": {"+4": {"nearest_atoms_Å": {"F": [1.52, 1.58, 1.89]}, "guest_off_its_site_Å": 1.52, "largest_move_of_a_host_atom_Å": 0.93, "the_cell's_moment_μB": 0, "highest_filled_orbital": {"eV": 0.34, "percent_on_the_guest": 0}, "lowest_empty_orbital": {"eV": 10.85, "percent_on_the_guest": 56}}, "+2": {"nearest_atoms_Å": {"F": [1.62, 2.37]}, "guest_off_its_site_Å": 1.49, "largest_move_of_a_host_atom_Å": 0.77, "the_cell's_moment_μB": 0, "highest_filled_orbital": {"eV": 1.2, "percent_on_the_guest": 67}, "lowest_empty_orbital": {"eV": 11.12, "percent_on_the_guest": 60}}, "+1": {"nearest_atoms_Å": {"Al": [2.36, 2.37], "F": [2.54, 2.54, 2.55, 2.55, 2.57, 2.57]}, "guest_off_its_site_Å": 0.88, "largest_move_of_a_host_atom_Å": 0.3, "the_cell's_moment_μB": 1, "moment_on_the_guest_μB": 0.83, "highest_filled_orbital": {"eV": 1.14, "percent_on_the_guest": 54}, "lowest_empty_orbital": {"eV": 8.27, "percent_on_the_guest": 79}}, "0": {"nearest_atoms_Å": {"Al": [2.16, 2.16], "F": [2.6, 2.6, 2.6, 2.6]}, "guest_off_its_site_Å": 0.67, "largest_move_of_a_host_atom_Å": 0.3, "the_cell's_moment_μB": 0, "highest_filled_orbital": {"eV": 3.51, "percent_on_the_guest": 80}, "lowest_empty_orbital": {"eV": 16.18, "percent_on_the_guest": 1}}}}}, "structure": {"host": {"relaxed_in": "r²SCAN", "relaxed_by": "our DFT code", "cell": {"a": 4.884, "c": 12.484}, "sites": [["Al", "6b", 0, 0, 0], ["F", "18e", 0.4135, 0, 0.25]], "starting_structure": "a measured one from the Crystallography Open Database"}, "defect_in_r²SCAN": {"supercell_vectors_Å": [[-4.884, -8.459, 0.0], [-9.768, 0.0, 0.0], [-4.884, -2.82, -8.323]], "the_16_nearest_atoms_from_the_guest_by_charge_Å": {"+2": [["F", -0.1, 1.09, -1.61], ["F", -0.1, -1.09, 1.62], ["F", 0.29, -1.29, -2.3], ["F", 0.29, 1.3, 2.3], ["F", -1.89, -1.89, 0.0], ["Al", 1.69, -1.66, -1.22], ["Al", 1.69, 1.67, 1.22], ["F", -1.88, 1.9, -0.01], ["F", 0.59, -2.64, -0.18], ["F", 0.59, 2.65, 0.18], ["F", -2.13, 0.41, 2.03], ["F", -2.13, -0.41, -2.04], ["Al", -0.83, -2.95, 0.94], ["Al", -0.83, 2.96, -0.94], ["Al", -0.81, 0.15, 3.19], ["F", 2.6, 0.35, 1.99]], "+1": [["Al", 1.22, 1.63, 1.2], ["Al", 1.22, -1.63, -1.2], ["F", -0.76, 1.34, -1.99], ["F", -0.76, -1.34, 1.99], ["F", -0.2, 1.24, 2.27], ["F", -0.19, -1.24, -2.27], ["F", 0.16, 2.61, 0.1], ["F", 0.16, -2.61, -0.09], ["F", -2.28, 1.8, -0.01], ["F", -2.28, -1.81, 0.0], ["F", 2.16, 0.36, 2.03], ["F", 2.16, -0.36, -2.04], ["F", 2.52, -1.74, 0.02], ["F", 2.52, 1.74, -0.01], ["Al", -1.28, 2.86, -1.04], ["Al", -1.28, -2.87, 1.04]], "0": [["Al", 1.02, 1.55, 1.13], ["Al", 1.02, -1.55, -1.13], ["F", -0.38, -1.25, -2.28], ["F", -0.38, 1.24, 2.28], ["F", 0.02, 2.67, 0.08], ["F", 0.02, -2.67, -0.08], ["F", -0.97, 1.44, -2.12], ["F", -0.97, -1.44, 2.12], ["F", 2.03, -0.37, -2.06], ["F", 2.03, 0.37, 2.07], ["F", 2.41, 1.75, 0.0], ["F", 2.42, -1.75, 0.0], ["F", -2.41, 1.78, -0.01], ["F", -2.41, -1.78, 0.01], ["Al", -1.4, 2.84, -1.05], ["Al", -1.4, -2.84, 1.05]]}}}, "notes": {"on all the methods": ["Charges from +4 to −2 were calculated, in a supercell of 64 atoms whose images lie 9.8 Å apart. There, at one mean-value k-point, away from Γ, VASP relaxed 72 defect structures with PBEsol, and then, with r²SCAN, the best at each charge that the defect held. A relaxation stops, often at its first step in the second functional, once it is predicted to gain under 4 meV more in the first or 8 meV in the second (16 after its first step), and that gain is counted. One that runs out of steps may have up to 50 meV left. The size correction (after Kumagai and Oba) uses a static permittivity of 4.7 to 5.0 by axis. Of the structures in PBEsol, 32 began from random distortions, at charges of +3, +2, +1 and 0. Where PBEsol left other forms near the best there, the lowest few were relaxed in r²SCAN too. Last, seven in PBEsol began from the best structure of a nearby charge. That stage, with its finds carried to nearby charges, lowered the first supercell's own state by 2.93 eV at +4 and 0.24 eV at +3. Since the first supercell's size can decide between close structures, one more of them, at a charge of +2, was relaxed in r²SCAN in a larger one too. No clearly lower state came of that.", "An electron that might trap itself beside it wasn't sought.", "Only the nearest neighbours are listed, so longer bonds may be left out.", "Every value leaves out spin–orbit coupling, which in r²SCAN hardly changes the host's gap.", "The host was relaxed with its symmetry kept. On a coarser k-mesh that both codes took, VASP's gap with the supercell's PAW files differs from our DFT code's in HSE06 by −0.041 eV (−0.4%), and in DD-RSH-CAM by −0.172 eV (−1.1%). The conduction-band bottom is set by our DFT code's gap, so depths below it from VASP's cells would change by as much against VASP's own.", "DD-RSH-CAM's share of exact exchange comes from the electronic permittivity in r²SCAN, and wasn't made self-consistent. Fitted to the screening in the random-phase approximation on r²SCAN's bands, its inverse range is 1.55 Å⁻¹.", "The search can still miss a lower structure. In 91 settled defects of a random sample, twelve further random starting structures at each charge that they held lowered the least energy at some Fermi level by over 0.1 eV in 11, in r²SCAN's first supercell. The median of those falls was 0.4 eV (17% of the gap), and the largest 1.9 eV. Counting unstable charges too, 27 of 424 states fell by over 0.1 eV. This record's values include no such further random structures.", "At a charge of +3, the stage with random starts replaced the search's earlier state, for a gain of under 0.5 eV. That earlier state didn't go on to any larger supercell or hybrid, where it could be the lower. ", "To scale any error here, 0.1 eV is 0.95% of this crystal's gap in HSE06. The tests and other runs of ours that the methods' notes cite mostly used earlier builds of the programs."], "on r²SCAN": ["Aligned by the mean electrostatic potential, HSE06's valence-band top lies 1.18 eV below r²SCAN's, and its conduction-band bottom 0.26 eV above r²SCAN's, whose gap is 9.08 eV with the supercell's settings. Unless it is said below, a deep level stays put while those edges move, so its depth changes by that edge's shift.", "With r²SCAN, VASP also relaxed the states that are stable or nearly so in a larger supercell, of 152 atoms whose images lie 12.5 Å apart, and corrected them likewise. That changed their energies by +0.42 eV at +3, +0.09 eV at +2, −0.02 eV at +1 and −0.08 eV at 0. The results include those changes, while the structures and the relaxation that follows a capture are the first cell's. Any other charge takes the change of the nearest one that was repeated. Counting from the valence-band top, the first cell alone gave (+2/+1) at 0.94 eV; (+1/0) at 2.50 eV. A still larger cell might move (+2/+1) by up to as much again, either way.", "At a charge of 0, it has 2 Al at 2.18 Å and 2 F at 2.62 Å, where F had 2 Al at 1.80 Å and 2 F at 2.55 Å, and lies 0.6 Å off the site. At a charge of +1, with one unpaired electron and 72% of the atoms' spin on one Cl, it has 2 Al at 2.36 Å and 6 F at 2.51 to 2.62 Å, where F had 2 Al at 1.80 Å and 4 F at 2.55 Å, and lies 0.7 Å off the site. At a charge of +2, it has 2 F at 1.95 Å, where F had 2 Al at 1.80 Å (of which 2 Al are now 2.67 Å away), and lies 1.2 Å off the site.", "At a charge of +1 the defect can capture an electron from the conduction-band bottom, which frees 8.07 eV. The atoms then move, by 2.0 amu^½ Å in mass-weighted distance, and give 1.76 eV to phonons, so the emission peaks at 6.31 eV. Of that relaxation, 0.66 eV is the correction for the cell's size, mostly for the ions' polarisation beyond it. The motion and its forces are only those within the cell. By the forces that set off that motion, the phonons' mean energy is 62 meV, and so the Huang–Rhys factor is 28. That makes the band 0.78 eV wide at half its height in the cold, and 0.85 eV at 300 K. The two states' parabolas cross 5.7 eV up, which is the classical barrier to capture without light. Any error in HSE06's gap passes into these energies. Stiff modes rule the phonons' mean energy, so the Huang–Rhys factor is a lower bound. In our tests of an earlier version of this method in GaN, emission peaks were 0.15 to 0.9 eV too low, or 4 to 26% of its gap.", "Cl₂ and F₂ are taken as no richer than at 1000 K and 1 bar, and all else is at 0 K. With the Fermi level less than 1.17 eV above the valence-band top its energy is below zero, so it would form until it had pushed the Fermi level back.", "At a charge of +4 and +3, where it isn't stable, the last carriers may be the band's own, which only so small a cell holds near the defect. The size correction reaches 6.6 eV in the first supercell, so the energy at a charge of +4, +3 and +2 is less sure. The level (+2/+1) lies inside r²SCAN's own valence band, and would leave the gap if it moved with that edge to HSE06's. By this method, the last hole at a charge of +2 is bound hardly more deeply, if at all, than one that traps itself in the perfect crystal, which gains 1.62 eV with its self-interaction avoided. So it may belong or pass to the host, and that charge may not be stable. HSE06 often makes so wide a gap too narrow, by a few tenths of an eV or, in the widest, by over 2 eV, so levels may lie further from one edge or both than is given, and one just inside the true gap may be missed. The edges' error also passes into the formation energies of charged states, and of those with a shallow or localised carrier.", "The chemical potentials rest on energies at 0 K in r²SCAN, by our DFT code, of the elements, the host and any competing phases, each relaxed within its symmetry and searched for lower magnetic states in small cells. Those phases were picked from lists of known and predicted crystals by earlier calculations and learned potentials' estimates, so one may have been missed. Unmeasured cells that seem to be only the host with a little of the guest weren't counted.", "The formation energy depends only on the difference between the two chemical potentials, and other pairs may give the same."], "on HSE06": ["Our DFT code then relaxed the perfect cell and eight of the defect's structures in HSE06, on the same lattice. The perfect cell's atoms moved by up to 0.01 Å, which gained 0.02 eV, and the defect's structures were given the same moves beforehand. The valence-band top and the gap of 10.54 eV are HSE06's by our DFT code for the crystal's own cell, whose atoms were relaxed likewise, but on a k-mesh and with its symmetry kept. That widened the gap by 0.03 eV.", "At each structure's end our DFT code searched for a lower electronic state, with the net spin free. The atoms were held in that search, so it can miss a state that is lower only once they have moved. For the states that count it found none more than 0.03 eV lower.", "At a charge of +4 the defect was also relaxed from the structure and spin that it has in DD-RSH-CAM, which gave the state that counts, whose gain on relaxing is from there. At a charge of +3 the defect was also relaxed from the structure and spin that it has in DD-RSH-CAM, which gave the state that counts, whose gain on relaxing is from there. At a charge of +2 the defect was also relaxed from the structure and spin that it has in DD-RSH-CAM, which gave the state that counts, whose gain on relaxing is from there.", "With r²SCAN, VASP also relaxed the states that are stable or nearly so in a larger supercell, of 152 atoms whose images lie 12.5 Å apart, and corrected them likewise. That changed their energies by +0.42 eV at +3, +0.09 eV at +2, −0.02 eV at +1 and −0.08 eV at 0. HSE06 wasn't run in that cell, and its energies at those charges are given the same changes. A still larger cell might move a level by up to as much again, either way. Any other charge takes the change of the nearest one that was repeated.", "As the Fermi level rises through the gap, the defect's charge goes from +2 to +1, then 0. (+2/+1) lies 1.07 eV above the valence-band top and 9.48 eV below the conduction-band bottom. (+1/0) lies 2.28 eV above the valence-band top and 8.26 eV below the conduction-band bottom. No negative state was found to be stable in the gap.", "Counting from the valence-band top, the study from r²SCAN's energies, in HSE06's gap of 10.52 eV on r²SCAN's structure, has (+2/+1) at 0.84 eV; (+1/0) at 2.44 eV.", "At a charge of 0, it has 2 Al at 2.18 Å and 2 F at 2.63 Å, where F had 2 Al at 1.80 Å and 2 F at 2.55 Å, and lies 0.6 Å off the site. At a charge of +1, with one unpaired electron and 75% of the atoms' spin on one Cl, it has 2 Al at 2.36 Å and 6 F at 2.50 to 2.61 Å, where F had 2 Al at 1.80 Å and 4 F at 2.55 Å, and lies 0.8 Å off the site. At a charge of +2, it has 1 F at 1.66 Å, where F had 2 Al at 1.80 Å (of which 2 Al are now 2.55 to 2.59 Å away), and lies 1.0 Å off the site, and one F atom has moved 0.8 Å towards the defect's site.", "At a charge of +4 it can rearrange, but the best such structure that was found misses being stable by 0.60 eV where it comes nearest: it has 3 F at 1.58 to 1.89 Å, where F had 2 Al at 1.80 Å (of which 2 Al are now 2.98 to 3.09 Å away), and lies 1.6 Å off the site, and 2 Al atoms have moved 0.7 to 0.9 Å away from the defect's site.", "The defect's own relaxation in HSE06 gained 0.73 eV at +4, 0.50 eV at +3, 0.77 eV at +2, 0.01 eV at +1 and 0.01 eV at 0.", "At a charge of +1 the defect can capture an electron from the conduction-band bottom, which frees 8.26 eV. The atoms then move, by 2.1 amu^½ Å in mass-weighted distance, and give 1.75 eV to phonons, so the emission peaks at 6.51 eV. Of that relaxation, 0.67 eV is the correction for the cell's size, mostly for the ions' polarisation beyond it. The motion and its forces are only those within the cell. By the forces that set off that motion, the phonons' mean energy is 62 meV, and so the Huang–Rhys factor is 28. That makes the band 0.78 eV wide at half its height in the cold, and 0.85 eV at 300 K. The two states' parabolas cross 6.1 eV up, which is the classical barrier to capture without light. Any error in HSE06's gap passes into these energies. Stiff modes rule the phonons' mean energy, so the Huang–Rhys factor is a lower bound. This hybrid's light, as it's calculated here, wasn't checked against measurement.", "In the study in r²SCAN, the last hole at a charge of +2 is bound hardly more deeply, if at all, than one that traps itself in the perfect crystal, which gains 1.62 eV with its self-interaction avoided. So it may belong or pass to the host, and that charge may not be stable. HSE06 often makes so wide a gap too narrow, by a few tenths of an eV or, in the widest, by over 2 eV, so levels may lie further from one edge or both than is given, and one just inside the true gap may be missed."], "on DD-RSH-CAM": ["Our DFT code then relaxed the perfect cell and six of the defect's structures in DD-RSH-CAM, on the same lattice. The perfect cell's atoms moved by up to 0.14 Å, which gained 0.98 eV, and the defect's structures were given the same moves beforehand. The valence-band top and the gap of 15.53 eV are DD-RSH-CAM's by our DFT code for the crystal's own cell, whose atoms were relaxed likewise, but on a k-mesh and with its symmetry kept. That widened the gap by 0.12 eV. DD-RSH-CAM's share of exact exchange falls from 100% at short range to 51% at long range, which is the inverse of the crystal's electronic permittivity, and is half way between at 0.3 Å.", "At each structure's end our DFT code searched for a lower electronic state, with the net spin free. The atoms were held in that search, so it can miss a state that is lower only once they have moved. For the states that count it found none more than 0.03 eV lower.", "At a charge of +2 the defect was also relaxed from the structure and spin that it has in HSE06, which gave no clearly lower state that it holds tightly.", "With r²SCAN, VASP also relaxed the states that are stable or nearly so in a larger supercell, of 152 atoms whose images lie 12.5 Å apart, and corrected them likewise. That changed their energies by +0.42 eV at +3, +0.09 eV at +2, −0.02 eV at +1 and −0.08 eV at 0. DD-RSH-CAM wasn't run in that cell, and its energies at those charges are given the same changes. A still larger cell might move a level by up to as much again, either way. Any other charge takes the change of the nearest one that was repeated.", "As the Fermi level rises through the gap, the defect's charge goes from +4 to +2, then +1, then 0. (+4/+2) lies 2.68 eV above the valence-band top and 12.85 eV below the conduction-band bottom. It takes more than one electron at once (negative U), and there the charge +3 lies 0.26 eV higher. (+2/+1) lies 4.01 eV above the valence-band top and 11.52 eV below the conduction-band bottom. (+1/0) lies 5.32 eV above the valence-band top and 10.21 eV below the conduction-band bottom. No negative state was found to be stable in the gap.", "Counting from the valence-band top, the study from r²SCAN's energies, in HSE06's gap of 10.5 eV, has (+2/+1) at 0.84 eV; (+1/0) at 2.44 eV. That puts (+2/+1) 9.68 eV and (+1/0) 8.07 eV below HSE06's conduction-band bottom.", "At a charge of 0, it has 2 Al at 2.16 Å and 4 F at 2.60 Å, where F had 2 Al at 1.77 Å and 4 F at 2.49 to 2.53 Å, and lies 0.7 Å off the site. At a charge of +1, with one unpaired electron and 83% of the atoms' spin on one Cl, it has 2 Al at 2.37 Å and 6 F at 2.54 to 2.57 Å, where F had 2 Al at 1.77 Å and 4 F at 2.49 to 2.53 Å, and lies 0.9 Å off the site. At a charge of +2, it has 1 F at 1.62 Å, where F had 2 Al at 1.77 Å (of which 2 Al are now 2.76 Å away), and lies 1.5 Å off the site, and one F atom has moved 0.8 Å towards the defect's site. At a charge of +4, it has 2 F at 1.52 to 1.58 Å, where F had 2 Al at 1.77 Å (of which 2 Al are now 2.93 to 3.10 Å away), and lies 1.5 Å off the site, and 2 F atoms have moved 0.7 to 0.9 Å off their sites.", "The defect's own relaxation in DD-RSH-CAM gained 1.69 eV at +4, 0.80 eV at +3, 0.90 eV at +2, 0.11 eV at +1 and 0.11 eV at 0.", "At a charge of +1 the defect can capture an electron from the conduction-band bottom, which frees 10.21 eV. The atoms then move, by 2.1 amu^½ Å in mass-weighted distance, and give 1.80 eV to phonons, so the emission peaks at 8.41 eV. Of that relaxation, 0.69 eV is the correction for the cell's size, mostly for the ions' polarisation beyond it. The motion and its forces are only those within the cell. By the forces that set off that motion, the phonons' mean energy is 65 meV, and so the Huang–Rhys factor is 28. That makes the band 0.80 eV wide at half its height in the cold, and 0.87 eV at 300 K. The two states' parabolas cross 9.8 eV up, which is the classical barrier to capture without light. Any error in DD-RSH-CAM's gap passes into these energies. Stiff modes rule the phonons' mean energy, so the Huang–Rhys factor is a lower bound. This hybrid's light, as it's calculated here, wasn't checked against measurement.", "In the study in r²SCAN, the last hole at a charge of +4 and +2 is bound hardly more deeply, if at all, than one that traps itself in the perfect crystal, which gains 1.62 eV with its self-interaction avoided. So it may belong or pass to the host, and those charges may not be stable. In our tests on seven alkali halides, DD-RSH-CAM's gap was within 0.45 eV of the measured one in five, and 0.8 and 1.3 eV too wide in the two fluorides. So this gap may be too wide, and levels may lie nearer one edge or both than is given.", "No charge more positive than +4 was calculated, though it may reach one, so a level may be missing, and the formation energy too high."]}, "run_times": ["HSE06 single point, with a search for lower states, in our DFT code, 2 runs (64 atoms): 53 to 109 s each on 8 vCPUs (AMD EPYC).", "HSE06 relaxation, with a search for lower states, in our DFT code, 11 runs (64 atoms): 71 to 1,012 s each on 8 vCPUs (AMD EPYC, Intel Xeon).", "HSE06 band edges of the host in our DFT code (8 atoms): 6 s on 16 vCPUs (AMD EPYC).", "HSE06 relaxation of the host's own cell in our DFT code (8 atoms): 19 s on 8 vCPUs (AMD EPYC).", "HSE06 band edges of the host in our DFT code (8 atoms): 10 s on 8 vCPUs (AMD EPYC).", "DD-RSH-CAM single point, with a search for lower states, in our DFT code, 2 runs (64 atoms): 115 to 190 s each on 8 vCPUs (AMD EPYC).", "DD-RSH-CAM relaxation, with a search for lower states, in our DFT code, 8 runs (64 atoms): 182 to 1,316 s each on 8 vCPUs (AMD EPYC, Intel Xeon).", "DD-RSH-CAM band edges of the host in our DFT code (8 atoms): 11 s on 16 vCPUs (AMD EPYC).", "DD-RSH-CAM relaxation of the host's own cell in our DFT code (8 atoms): 32 s on 8 vCPUs (AMD EPYC).", "DD-RSH-CAM band edges of the host in our DFT code (8 atoms): 18 s on 8 vCPUs (AMD EPYC).", "HSE06 single point of a reference in our DFT code, 2 runs (2 atoms): 5 to 6 s each on 8 vCPUs (AMD EPYC).", "r²SCAN single point, with a search for lower states, in our DFT code, 4 runs (64 atoms): 21 to 72 s each on 8 vCPUs (AMD EPYC, Intel Xeon).", "r²SCAN single point of a reference in our DFT code, 2 runs (2 atoms): 5 s each on 8 vCPUs (AMD EPYC).", "G₀W₀ of the host in our DFT code (8 atoms): 5 s on 16 vCPUs (AMD EPYC).", "G₀W₀ of a doped supercell in our DFT code, 2 runs (64 atoms): 104 to 197 s each on 16 vCPUs (Intel Xeon)."]}